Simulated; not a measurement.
{"formula": "Mg2Co12As7", "space_group": "P-6", "property": "orbital make-up of the electronic states", "method": {"name": "r²SCAN, with Löwdin's projections of the states", "program": "our DFT code", "known_error": "In our tests on 61 crystals, our DFT code and VASP agreed within 0.05 eV on a centre and 1 point on a share nine times in ten, but another choice of orbitals often changes a share by 10 to 60% of itself, and typically moves a centre by 0.1 eV, or by 0.3 for an early metal's d and 0.7 for a metal's p."}, "notes": ["Our DFT code projects the states on free atoms' orbitals, made orthogonal by Löwdin's method, and our own script averages over energy, so counts and shares are approximate.", "A shell's centre is the mean energy of the middle 80% of its filled states, over all its element's atoms, and its marks are the means around their 10% and 90% points. Its count includes its share of the bonds, so a formally empty shell has one too.", "Energies are from the Fermi level, and states are counted down to −12 eV, or −17 for As 4s and As 4p. A shell may have gaps between its marks, so its centre is a mean and needn't be a level. Weight in a distant band can pull a mark far out, and the centre too.", "Densities of states are of both spins, and are converged to about 5%, except beside narrow peaks and in dips. Those at the Fermi level are averaged over about 0.1 eV, so beside a steep edge they take in its tail.", "The rest of the states lies in shells that aren't named, such as most elements' outer s, or in no orbital, as between the atoms. Most metals' empty p shells aren't projected on, so their neighbours' counts and shares take in part of that weight.", "The remaining notes are on the crystal's structure and ground state.", "r²SCAN puts the magnetic metals Cr, Fe and Co too low in energy beside many of their compounds, so one that has been made can seem unstable, most of all where that element is among its competing phases.", "r²SCAN can give a metal moments that are too large, or that the real one lacks, and can choose the wrong order."], "caution": "The crystal's structure or ground state is in some doubt; see the notes after the results.", "values": {"filled_shells": {"Co 3d": {"electrons_per_atom": 8.0, "centre_eV": -2.05, "lower_mark_eV": -4.4, "upper_mark_eV": -0.7}, "As 4s": {"electrons_per_atom": 1.6, "centre_eV": -12.73, "lower_mark_eV": -13.8, "upper_mark_eV": -8.5}, "As 4p": {"electrons_per_atom": 3.9, "centre_eV": -5.22, "lower_mark_eV": -7.2, "upper_mark_eV": -2.5}}, "states_at_the_fermi_level_per_eV_per_atom": 0.24, "mean_states_per_eV_per_atom_in_ranges_from_the_fermi_level": {"−1.5 to 0 eV": 1.23, "−0.3 to 0 eV": 0.4, "0 to 0.3 eV": 0.36, "0 to 1.5 eV": 0.59}, "shares_at_the_fermi_level_percent": {"Co 3d": 75, "As 4p": 16, "As 4s": 2, "the rest": 7}, "states_at_the_fermi_level_per_eV_per_atom_of_its_element": {"Co 3d": 0.31, "As 4s": 0.017, "As 4p": 0.11}}, "structure": {"cell": {"a": 9.206, "c": 3.664}, "sites": [["Mg", "1a", 0, 0, 0], ["Mg", "1d", "1/3", "2/3", 0.5], ["Co", "3j", 0.0963, 0.3905, 0], ["Co", "3j", 0.3873, 0.2138, 0], ["Co", "3k", 0.0503, 0.7663, 0.5], ["Co", "3k", 0.5491, 0.1259, 0.5], ["As", "1e", "2/3", "1/3", 0], ["As", "3j", 0.0841, 0.6291, 0], ["As", "3k", 0.2545, 0.0421, 0.5]], "relaxed_in": "r²SCAN", "starting_structure": "a calculated one from the Alexandria database"}, "ground_state": {"method": "r²SCAN", "program": "our DFT code", "energy_above_hull_meV_per_atom": 82, "magnetic_order": "ferromagnetic"}, "notes_on_the_results": {"notes": ["Within 1.5 eV of the Fermi level the density of states, per eV and atom and averaged over about 0.1 eV, is highest (2.03) at −0.95 eV. It stays above half of that from −2.88 to −0.58 eV, which reaches beyond those 1.5 eV. Within 1.5 eV of the Fermi level it is lowest (0.24) at the Fermi level.", "The remaining notes are on the crystal's structure and ground state.", "Another structure of this formula, one from the Materials Project in space group Pnma, lies 7 meV per atom below the crystal."]}, "run_times": {"this_property": ["Our DFT code, r²SCAN single point with density of states (21 atoms, 250 k-points, 1,458-point k-mesh for the density of states, spin-polarised): 6.3 min on 16 vCPUs (Intel Xeon)."]}}